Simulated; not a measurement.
{"formula": "V2O3", "space_group": "Iba2", "property": "orbital make-up of the electronic states", "method": {"name": "r²SCAN+U (U = 1 eV on V), with Löwdin's projections of the states", "program": "our DFT code", "known_error": "In our tests on eleven compounds of Cr to Ni, VASP's U, which acts on other orbitals than our DFT code's, gave the d states 1 to 9 points more of the valence edge, in one made the lowest empty state another band's, and moved the d states' centre up by up to 0.4 eV and the anion's p down by up to 0.6 in the five where those were compared, while another choice of orbitals often changes a share by 10 to 60% of itself."}, "notes": ["Our DFT code projects the states on free atoms' orbitals, made orthogonal by Löwdin's method, and our own script averages over energy, so counts and shares are approximate.", "A shell's centre is the mean energy of the middle 80% of its filled states, over all its element's atoms, and its marks are the means around their 10% and 90% points. Its count includes its share of the bonds, so a formally empty shell has one too.", "What a shell has below the lowest energy that is counted, as in the 2s bands of N, O and F, is left out, so its count can be short.", "Energies are from the valence-band top, and states are counted down to −12 eV. A shell may have gaps between its marks, so its centre is a mean and needn't be a level. Weight in a distant band can pull a mark far out, and the centre too.", "The U lowers the filled states of the shell that it acts on and raises the empty ones, so these figures depend on its size.", "The shares of the highest filled and the lowest empty state are means over any states that are degenerate with them. Those within 0.3 eV can differ, since a flatter band nearby can outweigh that state.", "The rest of the states lies in shells that aren't named, such as most elements' outer s, or in no orbital, as between the atoms. Most metals' empty p shells aren't projected on, so their neighbours' counts and shares take in part of that weight.", "The remaining notes are on the crystal's structure and ground state.", "The crystal's structure is within 0.1 Å of space group Ibca.", "In our tests on oxides, the gap in r²SCAN with a U missed measured ones by 0.5 eV on average, and was about as often too wide as too narrow.", "r²SCAN+U can choose the wrong magnetic order, or give one to a crystal that really has none.", "With a U, an order of the d orbitals can distort a crystal far more than it really does."], "caution": "The crystal's structure or ground state is in some doubt; see the notes after the results.", "structure": {"cell": {"a": 9.404, "b": 9.488, "c": 9.328}, "sites": [["V", "4a", 0, 0, 0], ["V", "4b", 0, 0.5, 0.0611], ["V", "8c", 0.0017, 0.2492, 0.2802], ["V", "8c", 0.2168, 0.2499, 0.0297], ["V", "8c", 0.2489, 0.4688, 0.7807], ["O", "8c", 0.0931, 0.3915, 0.9057], ["O", "8c", 0.0944, 0.1076, 0.154], ["O", "8c", 0.1318, 0.3501, 0.6345], ["O", "8c", 0.1328, 0.1482, 0.4271], ["O", "8c", 0.1401, 0.1211, 0.8761], ["O", "8c", 0.1408, 0.3791, 0.1835]], "relaxed_in": "r²SCAN+U (U = 1 eV on V)", "starting_structure": "a calculated one from the Materials Project"}, "values": {"filled_shells": {"V 3d": {"electrons_per_atom": 3.1, "centre_eV": -2.52, "lower_mark_eV": -6.1, "upper_mark_eV": -0.2}, "O 2p": {"electrons_per_atom": 5.0, "centre_eV": -4.69, "lower_mark_eV": -6.5, "upper_mark_eV": -2.7}}, "shares_within_0.3_eV_of_the_valence_band_top_percent": {"V 3d": 77, "O 2p": 20, "the rest": 2}, "shares_within_0.3_eV_of_the_conduction_band_bottom_percent": {"V 3d": 89, "O 2p": 8, "the rest": 3}, "shares_of_the_highest_filled_state_percent": {"V 3d": 76, "O 2p": 21, "the rest": 3}, "shares_of_the_lowest_empty_state_percent": {"V 3d": 93, "O 2p": 5, "the rest": 3}}, "ground_state": {"method": "r²SCAN+U", "program": "our DFT code", "energy_above_hull_meV_per_atom": 0, "magnetic_order": "antiferromagnetic", "kind_of_order_is_decided_in_this_method": false}, "notes_on_the_results": {"notes": ["The remaining notes are on the crystal's structure and ground state.", "The crystal's relaxation began in space group Ia-3 with 40 atoms in the primitive cell, and didn't keep that symmetry.", "The magnetic order is undecided, since the lowest states are too close to rank with confidence.", "The electrons with a U may settle in several states, and this is the lowest that a search found in this cell."]}, "run_times": {"this_property": ["Our DFT code, r²SCAN+U single point with density of states (40 atoms, 5×5×5 k-mesh, 9×9×9 k-mesh for the density of states, spin-polarised): 12 min on 16 vCPUs (AMD EPYC)."]}}